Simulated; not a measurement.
{"formula": "Ba2MgB6O12", "space_group": "R-3", "property": "surface energy and band edges", "of": {"face": "(0 1 -1 5)", "termination": "2 O, with O at 0.31 Å beneath it as cut"}, "method": {"name": "r²SCAN on a slab, with HSE06 for the band edges that are marked so", "program": "dft", "known_error": "In our tests on ten faces, ionisation energies were on average 0.4 eV off in HSE06 and 0.8 in r²SCAN, and up to 1.1 and 1.7 too low (MgO), and seven faces' affinities 0.3 and 0.4 eV off on average, and up to 0.9 and 1.2; the surface energy is untested."}, "notes": ["The band edges are the crystal's own, and leave out the face's states in the gap.", "The cut breaks 9.7 Ba–O (2.75 to 2.89 Å) and 2.4 Mg–O (2.12 Å) bonds per nm², for the two new faces together.", "The slab is bare and stoichiometric. A learned potential (PET-OMat) chose its cut and starting positions, from which r²SCAN relaxed it, with its middle held. A reconstruction may have been missed.", "The remaining notes are on the crystal's structure and ground state.", "The gap in r²SCAN is typically 20 to 30% too narrow, by our tests."], "caution": "Some of these results are doubtful; see the notes after them.", "structure": {"cell": {"a": 7.079, "c": 16.611}, "sites": [["Ba", "6c", 0, 0, 0.2114], ["Mg", "3a", 0, 0, 0], ["B", "18f", 0.0563, 0.2245, 0.5885], ["O", "18f", 0.005, 0.7674, 0.0794], ["O", "18f", 0.0534, 0.2153, 0.4113]], "relaxed_in": "r²SCAN", "starting_structure": "a measured one from the Crystallography Open Database", "slab": {"atoms": 126, "thickness_A": 17.5, "surface_cell": {"a": 7.08, "b": 12.15, "gamma": 73.1}}}, "values": {"surface_energy_J_per_m2": 0.45, "ionisation_energy_eV": 6.83, "electron_affinity_eV": 0.73, "ionisation_energy_hse06_eV": 7.68, "electron_affinity_hse06_eV": 0.49, "gap_at_face_eV": 4.73, "filled_surface_states_above_valence_top_eV": 0.93, "empty_surface_states_below_conduction_bottom_eV": 0.44, "tensile_surface_stress_averaged_over_directions_N_per_m": 0.5, "outer_atoms_move_out_from_slab_middle_A": {"O": -0.23}}, "ground_state": {"method": "r²SCAN", "program": "dft", "energy_above_hull_meV_per_atom": 0, "magnetic_order": "none"}, "notes_on_the_results": {"notes": ["The lowest of the face's empty states lies only 1.17 eV under the vacuum level, and so may reach well outside the face.", "The gap is wider than any in our tests, so the band edges may be off by more than in those."]}, "run_times": {"this_property": ["The learned potential PET-OMat, first guess at the structure, which DFT may not use (21 atoms): 10 s on 4 vCPUs (Intel Xeon).", "The learned potential PET-OMat, screening and relaxations of candidate slabs, 4 runs: from 83 s (at most 128 atoms, 1 face) to 14 min (at most 128 atoms, 13 faces) on 16 vCPUs, summing to 25 min.", "r²SCAN relaxation in a fixed cell, 6 runs (cell with vacuum): from 12 s (42 atoms, 9 k-points, 7 steps) to 70 s (126 atoms, 6 k-points, 6 steps) on 16 vCPUs (AMD EPYC), summing to 3.7 min.", "r²SCAN single point, 6 runs (cell with vacuum): from 12 s (63 atoms, 9 k-points) to 37 s (126 atoms, 6 k-points) on 16 vCPUs (AMD EPYC), summing to 1.9 min.", "r²SCAN single point, 6 runs: from 14 s (21 atoms, 45 k-points) to 29 s (42 atoms, 4 k-points, cell with vacuum) on 4 vCPUs (AMD EPYC), summing to 2.0 min.", "r²SCAN single point with band energies, 3 runs (cell with vacuum): from 22 s (63 atoms, 9 k-points, bands at 8 k-points) to 99 s (126 atoms, 6 k-points, bands at 17 k-points) on 16 vCPUs (AMD EPYC), summing to 2.5 min.", "r²SCAN single point with band energies (21 atoms, 3×3×3 k-mesh, bands at 1 k-point): 6 s on 4 vCPUs (AMD EPYC).", "HSE06 single point with band energies (21 atoms, 3×3×3 k-mesh, bands at 2 k-points): 19 s on 16 vCPUs (AMD EPYC).", "HSE06 single point, 3 runs (cell with vacuum): from 96 s (42 atoms, 4 k-points) to 25 min (84 atoms, 2 k-points) on 16 vCPUs (AMD EPYC), summing to 31 min.", "Together these used 17 vCPU-hours.", "These runs were for 3 cuts of its faces together."]}}